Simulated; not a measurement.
{"series": "Ions by the loss of Me from MMe(OiPr), in the gas", "what_changes": "the central atom, M", "about": "These values are gathered from the members' own records, and the series may have further members that aren't given here. A pair of members is compared in the methods that have both. The methods disagree on it if two put it in opposite orders, each by more than any stated margin, and it's otherwise too close to tell if one is within that margin. Signs are counted likewise. A percentage is null where the mean size is within the margin. Agreement between methods doesn't show that they're right.", "quantities": [{"quantity": "the threshold at 0 K of dissociative attachment, with the electron on what is lost, in eV", "methods_and_checks": ["A threshold is the least energy that an electron has to bring for the parts at rest, with no barrier or resonance calculated, and a negative one means that the step gives out energy. Single points in PySCF, in a triple-zeta basis with diffuse functions (quadruple zeta for CCSD(T)), on ωB97X-D3(BJ) structures, with a shared spin–orbit shift and, unless the value is vertical, zero-point energy. A member may never have been made. Each ion has the lowest form that any start reached. Other isomers weren't searched for, and may lie lower. Thresholds of attachment aren't checked against measurements."], "members": [{"member": "e⁻ + ZnMe(OiPr) → Zn(OiPr) + CH3⁻", "ωB97M-V": 3.19, "PBE0-D3(BJ)": 3.18, "r²SCAN-D4": 3.12, "B2GP-PLYP-D3(BJ)": 3.19, "CCSD(T)": 3.23}, {"member": "e⁻ + BMe(OiPr) → B(OiPr) + CH3⁻", "ωB97M-V": 2.22, "PBE0-D3(BJ)": 2.68, "r²SCAN-D4": 2.68, "B2GP-PLYP-D3(BJ)": 2.43, "CCSD(T)": 2.23}, {"member": "e⁻ + AlMe(OiPr) → Al(OiPr) + CH3⁻", "ωB97M-V": 1.19, "PBE0-D3(BJ)": 1.54, "r²SCAN-D4": 1.61, "B2GP-PLYP-D3(BJ)": 1.39, "CCSD(T)": 1.28}, {"member": "e⁻ + GaMe(OiPr) → Ga(OiPr) + CH3⁻", "ωB97M-V": 0.79, "PBE0-D3(BJ)": 1.01, "r²SCAN-D4": 1.04, "B2GP-PLYP-D3(BJ)": 0.89, "CCSD(T)": 0.8}, {"member": "e⁻ + InMe(OiPr) → In(OiPr) + CH3⁻", "ωB97M-V": 0.62, "PBE0-D3(BJ)": 0.76, "r²SCAN-D4": 0.78, "B2GP-PLYP-D3(BJ)": 0.59, "CCSD(T)": 0.54}], "agreement": {"margin": 0.05, "all methods": {"on_each_member's_sign": {"agree": 5, "disagree": 0}, "on_each_pair's_order": {"agree": 10, "disagree": 0}}, "PBE0-D3(BJ) against ωB97M-V": {"on_each_member's_sign": {"agree": 5, "disagree": 0}, "on_each_pair's_order": {"agree": 10, "disagree": 0}, "mean_difference": 0.232, "mean_absolute_difference_as_percent_of_the_mean_size": 14.7, "mean_absolute_difference_in_changes_between_members_as_percent_of_their_mean_size": 17.5}, "r²SCAN-D4 against ωB97M-V": {"on_each_member's_sign": {"agree": 5, "disagree": 0}, "on_each_pair's_order": {"agree": 10, "disagree": 0}, "mean_difference": 0.244, "mean_absolute_difference_as_percent_of_the_mean_size": 17.0, "mean_absolute_difference_in_changes_between_members_as_percent_of_their_mean_size": 20.1}, "B2GP-PLYP-D3(BJ) against ωB97M-V": {"on_each_member's_sign": {"agree": 5, "disagree": 0}, "on_each_pair's_order": {"agree": 10, "disagree": 0}, "mean_difference": 0.096, "mean_absolute_difference_as_percent_of_the_mean_size": 6.7, "mean_absolute_difference_in_changes_between_members_as_percent_of_their_mean_size": 10.4}, "CCSD(T) against ωB97M-V": {"on_each_member's_sign": {"agree": 5, "disagree": 0}, "on_each_pair's_order": {"agree": 10, "disagree": 0}, "mean_difference": 0.014, "mean_absolute_difference_as_percent_of_the_mean_size": 2.9, "mean_absolute_difference_in_changes_between_members_as_percent_of_their_mean_size": 5.6}}}, {"quantity": "the threshold at 0 K of dissociative ionisation, in eV", "methods_and_checks": ["A threshold is the least energy that an electron has to bring for the parts at rest, with no barrier or resonance calculated, and a negative one means that the step gives out energy. Single points in PySCF, in a triple-zeta basis with diffuse functions (quadruple zeta for CCSD(T)), on ωB97X-D3(BJ) structures, with a shared spin–orbit shift and, unless the value is vertical, zero-point energy. A member may never have been made. Each ion has the lowest form that any start reached. Other isomers weren't searched for, and may lie lower. The check that follows covers only the members that are marked as within it. On 16 measured thresholds of dissociative ionisation (of halomethanes, three hydrides and three carbonyls), ωB97M-V is off by a mean of 0.25 eV (2.1%), which passes the limit of 3% that was set beforehand, as do its trends."], "members": [{"member": "e⁻ + ZnMe(OiPr) → Zn(OiPr)⁺ + CH3 + 2 e⁻", "note": "In ωB97M-V the form found of Zn(OiPr)⁺ lies 1.31 eV above Zn and OiPr⁺ (rearranged), so it's at best metastable, and a loose complex of those would be lower.", "ωB97M-V": 11.31, "PBE0-D3(BJ)": 11.15, "r²SCAN-D4": 11.09, "B2GP-PLYP-D3(BJ)": 11.19, "CCSD(T)": 11.29}, {"member": "e⁻ + BMe(OiPr) → B(OiPr)⁺ + CH3 + 2 e⁻", "ωB97M-V": 10.91, "PBE0-D3(BJ)": 11.0, "r²SCAN-D4": 10.78, "B2GP-PLYP-D3(BJ)": 10.79, "CCSD(T)": 10.93}, {"member": "e⁻ + AlMe(OiPr) → Al(OiPr)⁺ + CH3 + 2 e⁻", "ωB97M-V": 9.91, "PBE0-D3(BJ)": 9.94, "r²SCAN-D4": 9.79, "B2GP-PLYP-D3(BJ)": 9.79, "CCSD(T)": 9.92}, {"member": "e⁻ + GaMe(OiPr) → Ga(OiPr)⁺ + CH3 + 2 e⁻", "ωB97M-V": 9.69, "PBE0-D3(BJ)": 9.58, "r²SCAN-D4": 9.52, "B2GP-PLYP-D3(BJ)": 9.71, "CCSD(T)": 9.82}, {"member": "e⁻ + InMe(OiPr) → In(OiPr)⁺ + CH3 + 2 e⁻", "ωB97M-V": 8.86, "PBE0-D3(BJ)": 8.74, "r²SCAN-D4": 8.76, "B2GP-PLYP-D3(BJ)": 8.81, "CCSD(T)": 8.92}], "agreement": {"margin": 0.05, "all methods": {"on_each_member's_sign": {"agree": 5, "disagree": 0}, "on_each_pair's_order": {"agree": 10, "disagree": 0}}, "PBE0-D3(BJ) against ωB97M-V": {"on_each_member's_sign": {"agree": 5, "disagree": 0}, "on_each_pair's_order": {"agree": 10, "disagree": 0}, "mean_difference": -0.054, "mean_absolute_difference_as_percent_of_the_mean_size": 1.0, "mean_absolute_difference_in_changes_between_members_as_percent_of_their_mean_size": 10.6}, "r²SCAN-D4 against ωB97M-V": {"on_each_member's_sign": {"agree": 5, "disagree": 0}, "on_each_pair's_order": {"agree": 10, "disagree": 0}, "mean_difference": -0.148, "mean_absolute_difference_as_percent_of_the_mean_size": 1.5, "mean_absolute_difference_in_changes_between_members_as_percent_of_their_mean_size": 4.7}, "B2GP-PLYP-D3(BJ) against ωB97M-V": {"on_each_member's_sign": {"agree": 5, "disagree": 0}, "on_each_pair's_order": {"agree": 10, "disagree": 0}, "mean_difference": -0.078, "mean_absolute_difference_as_percent_of_the_mean_size": 0.8, "mean_absolute_difference_in_changes_between_members_as_percent_of_their_mean_size": 5.7}, "CCSD(T) against ωB97M-V": {"on_each_member's_sign": {"agree": 5, "disagree": 0}, "on_each_pair's_order": {"agree": 10, "disagree": 0}, "mean_difference": 0.04, "mean_absolute_difference_as_percent_of_the_mean_size": 0.5, "mean_absolute_difference_in_changes_between_members_as_percent_of_their_mean_size": 5.7}}}, {"quantity": "the threshold at 0 K of dissociative attachment, with the electron on what remains, in eV", "methods_and_checks": ["A threshold is the least energy that an electron has to bring for the parts at rest, with no barrier or resonance calculated, and a negative one means that the step gives out energy. Single points in PySCF, in a triple-zeta basis with diffuse functions (quadruple zeta for CCSD(T)), on ωB97X-D3(BJ) structures, with a shared spin–orbit shift and, unless the value is vertical, zero-point energy. A member may never have been made. Each ion has the lowest form that any start reached. Other isomers weren't searched for, and may lie lower. Thresholds of attachment aren't checked against measurements."], "members": [{"member": "e⁻ + ZnMe(OiPr) → Zn(OiPr)⁻ + CH3", "ωB97M-V": 1.52, "PBE0-D3(BJ)": 1.48, "r²SCAN-D4": 1.37, "B2GP-PLYP-D3(BJ)": 1.47, "CCSD(T)": 1.55}, {"member": "e⁻ + InMe(OiPr) → In(OiPr)⁻ + CH3", "ωB97M-V": 0.49, "PBE0-D3(BJ)": 0.41, "r²SCAN-D4": 0.3, "B2GP-PLYP-D3(BJ)": 0.39, "CCSD(T)": 0.39}], "agreement": {"margin": 0.05, "all methods": {"on_each_member's_sign": {"agree": 2, "disagree": 0}, "on_each_pair's_order": {"agree": 1, "disagree": 0}}, "PBE0-D3(BJ) against ωB97M-V": {"on_each_member's_sign": {"agree": 2, "disagree": 0}, "on_each_pair's_order": {"agree": 1, "disagree": 0}, "mean_difference": -0.06, "mean_absolute_difference_as_percent_of_the_mean_size": 6.0, "mean_absolute_difference_in_changes_between_members_as_percent_of_their_mean_size": 3.9}, "r²SCAN-D4 against ωB97M-V": {"on_each_member's_sign": {"agree": 2, "disagree": 0}, "on_each_pair's_order": {"agree": 1, "disagree": 0}, "mean_difference": -0.17, "mean_absolute_difference_as_percent_of_the_mean_size": 16.9, "mean_absolute_difference_in_changes_between_members_as_percent_of_their_mean_size": 3.9}, "B2GP-PLYP-D3(BJ) against ωB97M-V": {"on_each_member's_sign": {"agree": 2, "disagree": 0}, "on_each_pair's_order": {"agree": 1, "disagree": 0}, "mean_difference": -0.075, "mean_absolute_difference_as_percent_of_the_mean_size": 7.5, "mean_absolute_difference_in_changes_between_members_as_percent_of_their_mean_size": 4.9}, "CCSD(T) against ωB97M-V": {"on_each_member's_sign": {"agree": 2, "disagree": 0}, "on_each_pair's_order": {"agree": 1, "disagree": 0}, "mean_difference": -0.035, "mean_absolute_difference_as_percent_of_the_mean_size": 6.5, "mean_absolute_difference_in_changes_between_members_as_percent_of_their_mean_size": 12.6}}}]}